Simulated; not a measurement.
{"title": "On amorphous Al₂O₃ with 7.2 F per nm², one Al atom takes 1 NH₃", "sort": "ligand addition", "process": "A model of a step in thermal atomic layer etching. Materials and reagents are varied systematically, so this pair needn't be a known or workable etch.", "surface": "amorphous Al₂O₃ with 7.2 F per nm². The reacting atom is one of the top Al atoms, chosen for its bonds to F. It starts with 2 O and 2 F as neighbours, of which 1 F is terminal.", "notation": "Each energy is that of its equation's right side less the left, so it's negative where energy is released. What isn't in square brackets is a gas.", "series": [{"series": "On fluorides and fluorinated surfaces, a metal atom takes 1 NH₃", "what_changes": "the surface", "here": "amorphous Al₂O₃ with 7.2 F per nm²"}, {"series": "On surfaces of Al₂O₃ that end in a halide, a metal atom takes 1 NH₃", "what_changes": "the face or the site", "here": "amorphous Al₂O₃ with 7.2 F per nm²"}, {"series": "On amorphous Al₂O₃ with 7.2 F per nm², one Al atom takes 1 of a neutral base", "what_changes": "the ligand", "here": "NH₃"}, {"series": "On amorphous Al₂O₃ with 7.2 F per nm², one Al atom takes one NH₃ after another", "what_changes": "their number", "here": 1}], "method": {"slab": "The slab was cut from a glass that the learned potential PET-MAD-S 1.6 quenched from the melt, and that r²SCAN+rVV10 relaxed to zero stress. Its lower part is held, and carries three split water molecules. That potential placed the water, and annealed the slab, and r²SCAN+rVV10 then chose among several forms. The top's F atoms took the places of the hydroxyls from four split water molecules. A search with that potential then led to a lower form of its top, which DFT confirmed and relaxed. For this record DFT relaxed all but the 52 held atoms of the slab's 103 (Al₃₆H₆O₅₃F₈), in a periodic cell of 10.36 by 10.70 Å at 90° (1.11 nm²) that is 30 Å high.", "dft": "Plane-wave PAW DFT in our DFT code, with a cutoff of 570 eV (around which the plane waves fade out), the Γ point alone, Gaussian smearing of 0.02 eV and a dipole correction. Each gas is one molecule in a box, at the same cutoff. Structures were converged on r²SCAN+rVV10's own forces, to 0.03 eV/Å unless a doubt says otherwise, by our optimiser, in which a learned potential only chooses the next point. Each energy is then a single point with a search for lower electronic states, magnetic ones included. The values in HSE06-D3(BJ), rev-vdW-DF2, RPBE and ωB97M-V are such single points on r²SCAN+rVV10's structures, and not those methods' own minima or saddles. RPBE has no dispersion term, so can put a state that dispersion binds, as it does a large adsorbed molecule, far too high.", "search": "Each changed surface was searched with the potential PET-MAD-S 1.6, learned from r²SCAN without spin, with D3(BJ) added, in 144 to 576 relaxations from random starts, short hot dynamics, ligands placed anew and hops of anions. Only forms in which every ligand is whole and bonded to the reacting atom, and no other metal atom has moved by over 1.6 Å, were counted. Those counts include a deeper search, from new starts and with more moves of anions, for the surface without its Al atom and 3 F. More starts were then made from these states' forms and their relatives' (with other ligands, or more or fewer, on this slab or a like one), and most were first relaxed and ranked with a second learned potential. Such a start led DFT to the given form of [the surface with 1 NH₃ on its Al atom]. This record's counts and times leave out that ranking, and the starts that weren't kept. Molecules' shapes and spins were searched with the learned potential OrbMol-v2. DFT relaxed the lowest one or few of each, and its own lowest is given. A lower form may exist."}, "known_errors": ["This sort of step hasn't been checked against measurements on surfaces.", "A search with twice the effort and another seed led DFT to a form of one of the changed surfaces over 0.1 eV lower in 11 of 46 repeated cases (by up to 1.33 eV). Those repeats were made without any deeper search. On halides, slabs with 1.5 to 2.1 times the atoms changed 12 cases' energies by 0.076 eV on average (2.1% of their mean size), and by at most 0.22. VASP, on the same structures and where it found the same total moments, changed 26 cases' energies by 0.035 eV on average (1.3% of their mean size), and by at most 0.18. A finer k-mesh changed 24 cases' energies by 0.007 eV on average (0.2% of their mean size), and by at most 0.08.", "With two or more ligands on the atom, one search alone can miss a far lower form. ", "Molecules and crystals passed our check of the changes between like cases, against measured or tabulated enthalpies, which include the vibrations that these energies lack. r²SCAN+rVV10's mean errors, with their shares of the enthalpies' mean size, were 0.17 eV (5%) for 19 sublimations of halides, 0.10 eV (9%) for 13 gaseous dimers and adducts, 0.31 eV (33%) for 9 gas reactions that each exchange two to four F for Cl (half of it from InF₃ alone) and 0.33 eV (35%) for 4 reactions that form gaseous acetylacetonates. In the first two groups its values mostly lie above the enthalpies. On r²SCAN+rVV10's structures the four shares were 4, 8, 50 and 52% in HSE06-D3(BJ); 11, 10, 39 and 46% in rev-vdW-DF2; 43, 42, 41 and 53% in RPBE; 4, 5, 35 and 24% in ωB97M-V.", "Energies are electronic ones, extrapolated to no smearing, with no zero-point, thermal or entropy terms and no spin–orbit coupling. They hold for this slab and coverage, and the slab's size wasn't varied for this case.", "These are differences between minima. No barrier was calculated, nor any decomposition of the ligands, and each gas is the one written molecule, though some would condense or form larger ones."], "doubts": ["This is one patch of 1.1 nm² of one glass, whose sites differ from each other and from other patches'."], "values": [{"quantity": "energy to take up the last ligand", "definition": "[the starting surface] + NH₃ → [the surface with 1 NH₃ on its Al atom]", "eV": {"r²SCAN+rVV10": -1.64, "HSE06-D3(BJ)": -1.61, "rev-vdW-DF2": -1.49, "RPBE": -1.04, "ωB97M-V": -1.62}, "agreement": "The 4 methods with dispersion agree on the sign, and span 0.15 eV, or 9% of r²SCAN+rVV10's value. RPBE, without dispersion, has the same sign as r²SCAN+rVV10."}, {"quantity": "energy for the atom to leave with its ligands", "definition": "[the surface with 1 NH₃ on its Al atom] → [the surface without its Al atom and 3 F] + AlF₃(NH₃)", "eV": {"r²SCAN+rVV10": 3.09, "HSE06-D3(BJ)": 3.01, "rev-vdW-DF2": 2.55, "RPBE": 1.3, "ωB97M-V": 2.98}, "agreement": "The 4 methods with dispersion agree on the sign, and span 0.54 eV, or 17% of r²SCAN+rVV10's value. RPBE, without dispersion, has the same sign as r²SCAN+rVV10."}, {"quantity": "energy for the atom to leave as its plain halide", "definition": "[the starting surface] → [the surface without its Al atom and 3 F] + AlF₃", "eV": {"r²SCAN+rVV10": 3.32, "HSE06-D3(BJ)": 3.21, "rev-vdW-DF2": 2.76, "RPBE": 1.75, "ωB97M-V": 3.16}, "agreement": "The 4 methods with dispersion agree on the sign, and span 0.56 eV, or 17% of r²SCAN+rVV10's value. RPBE, without dispersion, has the same sign as r²SCAN+rVV10."}, {"quantity": "energy of the whole removal from this site", "definition": "[the starting surface] + NH₃ → [the surface without its Al atom and 3 F] + AlF₃(NH₃)", "eV": {"r²SCAN+rVV10": 1.45, "HSE06-D3(BJ)": 1.4, "rev-vdW-DF2": 1.06, "RPBE": 0.26, "ωB97M-V": 1.36}, "agreement": "The 4 methods with dispersion agree on the sign, and span 0.39 eV, or 27% of r²SCAN+rVV10's value. RPBE, without dispersion, has the same sign as r²SCAN+rVV10."}], "notes": ["With 1 NH₃, 1 of the surface's own F has gone to a new site, and that state's energy includes this, on which the methods can differ much."], "states": {"about": "All of these are r²SCAN+rVV10's, unless a key names another method. An atom's number is its place in the cell, and a bonded neighbour is any atom within about 1.3 times the sum of the covalent radii. A slab's gap and edges are those of the whole thin slab at its k-points, surface states and underside included, so they aren't the material's own. Where a molecule has no bound empty level, its LUMO is a state of its box. The dipole is the whole cell's, and is positive where its positive end is on top. Numbers differ from state to state. Positions are those of the reacting atom, its ligands and their bonded neighbours, or of the atoms around a vacancy, with the vacuum along +z.", "each": [{"state": "the starting surface", "formula": "Al₃₆H₆O₅₃F₈", "bonded_neighbours_Å": {"Al84": "F101 1.64, F100 1.75, O86 1.78, O87 1.80"}, "bonds_that_tie_it_to_the_surface_Å": {"Al84": [1.75, 1.78, 1.8]}, "bader_charges_e": {"Al84": 2.6}, "gap_eV": {"r²SCAN+rVV10": 4.63, "HSE06-D3(BJ)": 5.66}, "band_edges_from_the_vacuum_eV": {"r²SCAN+rVV10": {"highest_filled": -8.27, "lowest_empty": -3.63}, "HSE06-D3(BJ)": {"highest_filled": -9.13, "lowest_empty": -3.47}}, "dipole_e_Å": -1.2, "positions_Å": "Al84 7.92 0.13 15.73; O86 7.71 1.89 15.75; O87 6.61 -0.63 14.77; F100 9.49 0.29 14.96; F101 8.12 -0.68 17.14"}, {"state": "the surface with 1 NH₃ on its Al atom", "formula": "Al₃₆NH₉O₅₃F₈", "other_starts_relaxed_by_dft_lie_higher_by_eV": [0.37, 0.39, 0.4, 0.43], "bonded_neighbours_Å": {"Al84": "F100 1.80, O86 1.83, O87 1.84, O70 1.93, N104 1.97"}, "bonds_that_tie_it_to_the_surface_Å": {"Al84": [1.8, 1.83, 1.84, 1.93]}, "ligands'_bonds_to_metal_atoms_Å": ["NH₃: N104–Al84 1.97"], "rise_from_its_starting_place_Å": -0.54, "bader_charges_e": {"Al84": 2.59, "N104": -1.27, "sum over the ligands": 0.06}, "gap_eV": {"r²SCAN+rVV10": 4.62, "HSE06-D3(BJ)": 5.66}, "band_edges_from_the_vacuum_eV": {"r²SCAN+rVV10": {"highest_filled": -7.55, "lowest_empty": -2.93}, "HSE06-D3(BJ)": {"highest_filled": -8.41, "lowest_empty": -2.75}}, "dipole_e_Å": -0.77, "positions_Å": "O70 8.68 -1.48 13.99; Al84 8.14 -0.07 15.19; O86 7.78 1.70 15.43; O87 6.46 -0.71 14.78; F100 9.87 0.43 15.24; N104 8.26 -0.93 16.96; H105 8.84 -0.38 17.59; H106 7.35 -1.04 17.39; H107 8.67 -1.86 16.91"}, {"state": "NH₃", "formula": "NH₃", "bader_charges_e": {"N1": -1.05}}, {"state": "the surface without its Al atom and 3 F", "formula": "Al₃₅H₆O₅₃F₅", "other_starts_relaxed_by_dft_lie_higher_by_eV": [0.28, 0.71], "bonded_neighbours_Å": {"O84": "Al82 1.69, Al75 1.70", "Al82": "O74 1.68, O84 1.69, O53 1.78, O85 1.92", "Al72": "O74 1.68, O78 1.76, O70 1.80, O59 1.88", "O85": "Al60 1.76, Al51 1.79, Al82 1.92", "Al63": "O77 1.72, O52 1.79, O66 1.80, O48 1.81", "Al60": "O67 1.76, O85 1.76, O47 1.77, O48 1.79", "Al62": "O80 1.75, O67 1.79, O53 1.79, O69 1.83", "Al51": "O85 1.79, O38 1.80, O64 1.82, O59 1.85"}, "gap_eV": {"r²SCAN+rVV10": 4.07, "HSE06-D3(BJ)": 5.1}, "dipole_e_Å": -1.22, "positions_Å": "Al51 5.98 -0.50 11.75; Al60 8.16 1.92 12.06; Al62 6.11 3.45 13.72; Al63 11.06 1.40 13.57; Al72 7.09 -2.19 13.90; Al82 6.81 0.66 14.44; O84 8.17 1.27 15.23; O85 7.17 0.56 12.56"}, {"state": "AlF₃(NH₃)", "formula": "AlNH₃F₃", "bonded_neighbours_Å": {"Al1": "F2 1.65, F4 1.65, F3 1.65, N5 1.99"}, "bader_charges_e": {"Al1": 2.6, "F2": -0.89, "F3": -0.89, "F4": -0.89, "N5": -1.23}, "homo_lumo_gap_eV": {"r²SCAN+rVV10": 7.77, "HSE06-D3(BJ)": 8.59}, "positions_Å": "Al1 8.15 7.11 8.16; F2 9.35 6.44 7.25; F3 6.66 6.39 8.08; F4 8.59 7.71 9.64; N5 7.81 8.79 7.16; H6 8.42 8.87 6.35; H7 7.97 9.61 7.75; H8 6.85 8.83 6.83"}, {"state": "AlF₃", "formula": "AlF₃", "bonded_neighbours_Å": {"Al1": "F4 1.63, F3 1.63, F2 1.63"}, "bader_charges_e": {"Al1": 2.6, "F4": -0.87}}]}, "run_times": ["r²SCAN+rVV10 relaxation in our DFT code, with the learned potential PET-MAD choosing the steps, 12 runs (99 to 107 atoms): 34 to 152 s each on 16 vCPUs (AMD EPYC, AMD EPYC 9755, Intel Xeon, Intel Xeon 6975P-C).", "r²SCAN+rVV10 single point in our DFT code, with a search for lower electronic states, 12 runs (99 to 107 atoms): 38 to 102 s each on 16 vCPUs (AMD EPYC, AMD EPYC 9755, Intel Xeon).", "search for low forms with the learned potential PET-MAD and D3(BJ), 5 runs (99 to 107 atoms): 1,783 to 3,803 s each on 16 vCPUs (AMD EPYC).", "search for low forms with the learned potential PET-MAD and D3(BJ) (103 atoms): 2,153 s on 32 vCPUs (Intel Xeon).", "rev-vdW-DF2 single point in our DFT code, with a search for lower electronic states, 4 runs (99 to 107 atoms): 43 to 75 s each on 16 vCPUs (AMD EPYC, AMD EPYC 9755, Intel Xeon).", "RPBE single point in our DFT code, with a search for lower electronic states, 4 runs (99 to 107 atoms): 21 to 50 s each on 16 vCPUs (AMD EPYC, AMD EPYC 9755).", "HSE06-D3(BJ) single point in our DFT code, with a search for lower electronic states, 2 runs (99 to 103 atoms): 13 to 14 s each on one H200.", "ωB97M-V single point in our DFT code, with a search for lower electronic states, 2 runs (99 to 103 atoms): 22 to 26 s each on one H200.", "HSE06-D3(BJ) single point in our DFT code, with a search for lower electronic states (107 atoms): 13 s on one H100.", "ωB97M-V single point in our DFT code, with a search for lower electronic states (107 atoms): 23 s on one H100.", "search for a molecule's low forms with the learned potential OrbMol-v2, 3 runs (4 to 8 atoms): 14 to 21 s each on 8 vCPUs (AMD EPYC, Intel Xeon).", "r²SCAN+rVV10 relaxation of a molecule in our DFT code, with the learned potential OrbMol-v2 choosing the steps, 3 runs (4 to 8 atoms): 13 to 26 s each on 16 vCPUs (AMD EPYC).", "r²SCAN+rVV10 single point of a molecule in our DFT code, with a search for lower electronic states, 3 runs (4 to 8 atoms): 29 to 36 s each on 8 vCPUs (AMD EPYC).", "rev-vdW-DF2 single point of a molecule in our DFT code, with a search for lower electronic states, 3 runs (4 to 8 atoms): 18 to 36 s each on 8 vCPUs (AMD EPYC).", "RPBE single point of a molecule in our DFT code, with a search for lower electronic states, 3 runs (4 to 8 atoms): 10 to 14 s each on 8 vCPUs (AMD EPYC).", "HSE06-D3(BJ) single point of a molecule in our DFT code, with a search for lower electronic states, 3 runs (4 to 8 atoms): 20 to 43 s each on 8 vCPUs (AMD EPYC).", "ωB97M-V single point of a molecule in our DFT code, with a search for lower electronic states, 3 runs (4 to 8 atoms): 63 to 83 s each on 8 vCPUs (AMD EPYC).", "HSE06-D3(BJ) single point in our DFT code, with a search for lower electronic states (99 atoms): 328 s on 16 vCPUs (Intel Xeon).", "ωB97M-V single point in our DFT code, with a search for lower electronic states (99 atoms): 531 s on 16 vCPUs (Intel Xeon)."]}